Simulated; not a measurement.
{"series": "The ions of ZrCp₂₋ₙBrₙ, in the gas", "what_changes": "the number of Cp ligands that Br replaces, n", "about": "These values are gathered from the members' own records, and the series may have further members that aren't given here. A pair of members is compared in the methods that have both. The methods disagree on it if two put it in opposite orders, each by more than any stated margin, and it's otherwise too close to tell if one is within that margin. Signs are counted likewise. A percentage is null where the mean size is within the margin. Agreement between methods doesn't show that they're right.", "quantities": [{"quantity": "the vertical ionisation energy, in eV", "methods_and_checks": ["Single points in PySCF, in a triple-zeta basis with diffuse functions (quadruple zeta for CCSD(T)), on ωB97X-D3(BJ) structures, with a shared spin–orbit shift and, unless the value is vertical, zero-point energy. A member may never have been made. The check that follows covers only the members that are marked as within it. On 24 measured vertical ionisation energies of transition metals' compounds (d⁰ and d¹⁰ halides and oxides, metallocenes and two carbonyls), ωB97M-V is off by a mean of 0.22 eV (2.3%), which passes the limit of 5% that was set beforehand, as do its trends."], "members": [{"member": "ZrCp2", "ωB97M-V": 5.26, "PBE0-D3(BJ)": 5.34, "r²SCAN-D4": 5.42, "B2GP-PLYP-D3(BJ)": 5.27}, {"member": "ZrCpBr", "ωB97M-V": 6.26, "PBE0-D3(BJ)": 6.36, "r²SCAN-D4": 6.46, "B2GP-PLYP-D3(BJ)": 6.34, "CCSD(T)": 6.43}, {"member": "ZrBr2", "note": "It's within the check. The lowest state of ZrBr2⁺ at the neutral's structure differs from the neutral's by more than one electron's orbital, so a spectrum's first strong band may be another's.", "ωB97M-V": 7.39, "PBE0-D3(BJ)": 7.45, "r²SCAN-D4": 7.49, "B2GP-PLYP-D3(BJ)": 7.43, "CCSD(T)": 7.51}], "agreement": {"margin": 0.05, "all methods": {"on_each_member's_sign": {"agree": 3, "disagree": 0}, "on_each_pair's_order": {"agree": 3, "disagree": 0}}, "PBE0-D3(BJ) against ωB97M-V": {"on_each_member's_sign": {"agree": 3, "disagree": 0}, "on_each_pair's_order": {"agree": 3, "disagree": 0}, "mean_difference": 0.08, "mean_absolute_difference_as_percent_of_the_mean_size": 1.3, "mean_absolute_difference_in_changes_between_members_as_percent_of_their_mean_size": 1.9}, "r²SCAN-D4 against ωB97M-V": {"on_each_member's_sign": {"agree": 3, "disagree": 0}, "on_each_pair's_order": {"agree": 3, "disagree": 0}, "mean_difference": 0.153, "mean_absolute_difference_as_percent_of_the_mean_size": 2.4, "mean_absolute_difference_in_changes_between_members_as_percent_of_their_mean_size": 4.7}, "B2GP-PLYP-D3(BJ) against ωB97M-V": {"on_each_member's_sign": {"agree": 3, "disagree": 0}, "on_each_pair's_order": {"agree": 3, "disagree": 0}, "mean_difference": 0.0433, "mean_absolute_difference_as_percent_of_the_mean_size": 0.7, "mean_absolute_difference_in_changes_between_members_as_percent_of_their_mean_size": 3.3}, "CCSD(T) against ωB97M-V": {"on_each_member's_sign": {"agree": 2, "disagree": 0}, "on_each_pair's_order": {"agree": 1, "disagree": 0}, "mean_difference": 0.145, "mean_absolute_difference_as_percent_of_the_mean_size": 2.1, "mean_absolute_difference_in_changes_between_members_as_percent_of_their_mean_size": 4.4}}}, {"quantity": "the adiabatic ionisation energy, in eV", "methods_and_checks": ["Single points in PySCF, in a triple-zeta basis with diffuse functions (quadruple zeta for CCSD(T)), on ωB97X-D3(BJ) structures, with a shared spin–orbit shift and, unless the value is vertical, zero-point energy. A member may never have been made. Each ion has the lowest form that any start reached. Other isomers weren't searched for, and may lie lower. The check that follows covers only the members that are marked as within it. On 23 measured adiabatic ionisation energies of transition metals' compounds (small oxides, carbonyls, Cp compounds and three monofluorides), ωB97M-V is off by a mean of 0.22 eV (2.9%), which passes the limit of 5% that was set beforehand, as do its trends."], "members": [{"member": "ZrCp2", "ωB97M-V": 5.2, "PBE0-D3(BJ)": 5.25, "r²SCAN-D4": 5.32, "B2GP-PLYP-D3(BJ)": 5.19}, {"member": "ZrCpBr", "ωB97M-V": 6.24, "PBE0-D3(BJ)": 6.33, "r²SCAN-D4": 6.43, "B2GP-PLYP-D3(BJ)": 6.33, "CCSD(T)": 6.41}, {"member": "ZrBr2", "ωB97M-V": 7.15, "PBE0-D3(BJ)": 7.12, "r²SCAN-D4": 7.1, "B2GP-PLYP-D3(BJ)": 7.12, "CCSD(T)": 7.18}], "agreement": {"margin": 0.05, "all methods": {"on_each_member's_sign": {"agree": 3, "disagree": 0}, "on_each_pair's_order": {"agree": 3, "disagree": 0}}, "PBE0-D3(BJ) against ωB97M-V": {"on_each_member's_sign": {"agree": 3, "disagree": 0}, "on_each_pair's_order": {"agree": 3, "disagree": 0}, "mean_difference": 0.0367, "mean_absolute_difference_as_percent_of_the_mean_size": 0.9, "mean_absolute_difference_in_changes_between_members_as_percent_of_their_mean_size": 6.2}, "r²SCAN-D4 against ωB97M-V": {"on_each_member's_sign": {"agree": 3, "disagree": 0}, "on_each_pair's_order": {"agree": 3, "disagree": 0}, "mean_difference": 0.0867, "mean_absolute_difference_as_percent_of_the_mean_size": 1.9, "mean_absolute_difference_in_changes_between_members_as_percent_of_their_mean_size": 12.3}, "B2GP-PLYP-D3(BJ) against ωB97M-V": {"on_each_member's_sign": {"agree": 3, "disagree": 0}, "on_each_pair's_order": {"agree": 3, "disagree": 0}, "mean_difference": 0.0167, "mean_absolute_difference_as_percent_of_the_mean_size": 0.7, "mean_absolute_difference_in_changes_between_members_as_percent_of_their_mean_size": 6.2}, "CCSD(T) against ωB97M-V": {"on_each_member's_sign": {"agree": 2, "disagree": 0}, "on_each_pair's_order": {"agree": 1, "disagree": 0}, "mean_difference": 0.1, "mean_absolute_difference_as_percent_of_the_mean_size": 1.5, "mean_absolute_difference_in_changes_between_members_as_percent_of_their_mean_size": 15.4}}}, {"quantity": "the adiabatic electron affinity, in eV", "methods_and_checks": ["Single points in PySCF, in a triple-zeta basis with diffuse functions (quadruple zeta for CCSD(T)), on ωB97X-D3(BJ) structures, with a shared spin–orbit shift and, unless the value is vertical, zero-point energy. A member may never have been made. Each ion has the lowest form that any start reached. Other isomers weren't searched for, and may lie lower. The check that follows covers only the members that are marked as within it. On 36 measured adiabatic electron affinities of transition metals' compounds (mostly oxides and carbonyls, with only two halides), ωB97M-V is off by a mean of 0.20 eV (9.8%), which passes the limit of 12% that was set beforehand, as do its trends."], "members": [{"member": "ZrCp2", "ωB97M-V": 0.27, "PBE0-D3(BJ)": 0.43, "r²SCAN-D4": 0.52, "B2GP-PLYP-D3(BJ)": 0.37}, {"member": "ZrCpBr", "note": "The doublet of ZrCpBr⁻ lies too close to its quartet to be sure of its spin.", "ωB97M-V": 0.75, "PBE0-D3(BJ)": 0.91, "r²SCAN-D4": 0.96, "B2GP-PLYP-D3(BJ)": 0.77, "CCSD(T)": 0.86}, {"member": "ZrBr2", "note": "The methods disagree on the spin of ZrBr2⁻: the quartet is lower in PBE0-D3(BJ) and r²SCAN-D4, by up to 0.22 eV. The relaxed ZrBr2⁻ is taken as the doublet in every method. In r²SCAN-D4 the vertical affinity is above the adiabatic one, by up to 0.10 eV in electronic energy, which a method's own lowest structures and states couldn't give. These are single points on ωB97X-D3(BJ)'s, so at least one of the two values is poor there.", "ωB97M-V": 1.64, "PBE0-D3(BJ)": 1.34, "r²SCAN-D4": 1.19, "B2GP-PLYP-D3(BJ)": 1.53, "CCSD(T)": 1.66}], "agreement": {"margin": 0.05, "all methods": {"on_each_member's_sign": {"agree": 3, "disagree": 0}, "on_each_pair's_order": {"agree": 3, "disagree": 0}}, "PBE0-D3(BJ) against ωB97M-V": {"on_each_member's_sign": {"agree": 3, "disagree": 0}, "on_each_pair's_order": {"agree": 3, "disagree": 0}, "mean_difference": 0.00667, "mean_absolute_difference_as_percent_of_the_mean_size": 23.3, "mean_absolute_difference_in_changes_between_members_as_percent_of_their_mean_size": 33.6}, "r²SCAN-D4 against ωB97M-V": {"on_each_member's_sign": {"agree": 3, "disagree": 0}, "on_each_pair's_order": {"agree": 3, "disagree": 0}, "mean_difference": 0.00333, "mean_absolute_difference_as_percent_of_the_mean_size": 34.2, "mean_absolute_difference_in_changes_between_members_as_percent_of_their_mean_size": 51.1}, "B2GP-PLYP-D3(BJ) against ωB97M-V": {"on_each_member's_sign": {"agree": 3, "disagree": 0}, "on_each_pair's_order": {"agree": 3, "disagree": 0}, "mean_difference": 0.00333, "mean_absolute_difference_as_percent_of_the_mean_size": 8.6, "mean_absolute_difference_in_changes_between_members_as_percent_of_their_mean_size": 15.3}, "CCSD(T) against ωB97M-V": {"on_each_member's_sign": {"agree": 2, "disagree": 0}, "on_each_pair's_order": {"agree": 1, "disagree": 0}, "mean_difference": 0.065, "mean_absolute_difference_as_percent_of_the_mean_size": 5.4, "mean_absolute_difference_in_changes_between_members_as_percent_of_their_mean_size": 10.1}}}, {"quantity": "the peak of the total cross section for ionisation by electrons, in Å²", "methods_and_checks": ["The binary-encounter-Bethe (BEB) model, on PySCF's Hartree–Fock orbitals with its threshold moved to DFT's ionisation energy, or on G₀W₀'s levels from ωB97X-D3(BJ). Both have core potentials beyond Ne. On 1 measured peak cross section of a transition metal's compound, BEB on Hartree–Fock's levels is off by 0.30 Å² (2.0%), but that is too few to judge."], "members": [{"member": "ZrCp2", "BEB on Hartree–Fock's levels": 27.9, "BEB on G₀W₀'s levels": 32.0}, {"member": "ZrCpBr", "BEB on Hartree–Fock's levels": 19.8, "BEB on G₀W₀'s levels": 22.2}, {"member": "ZrBr2", "BEB on Hartree–Fock's levels": 12.9, "BEB on G₀W₀'s levels": 14.3}], "agreement": {"BEB on G₀W₀'s levels against BEB on Hartree–Fock's levels": {"on_each_member's_sign": {"agree": 3, "disagree": 0}, "on_each_pair's_order": {"agree": 3, "disagree": 0}, "mean_difference": 2.63, "mean_absolute_difference_as_percent_of_the_mean_size": 13.0, "mean_absolute_difference_in_changes_between_members_as_percent_of_their_mean_size": 18.0}}}, {"quantity": "the mean static electronic polarisability, in Å³", "methods_and_checks": ["ωB97M-V without its VV10 term, in PySCF, with all electrons in x2c-TZVPPall and diffuse functions. The polarisability is the electronic part alone, from the dipole in small static fields. The check that follows covers only the members that are marked as within it. On 16 measured polarisabilities (of hydrides, halides, three metallocenes and OsO4), ωB97M-V is off by a mean of 0.31 Å³ (3.6%), which passes the limit of 6% that was set beforehand, as do its trends."], "members": [{"member": "ZrCp2", "ωB97M-V": 23.1}, {"member": "ZrCpBr", "ωB97M-V": 18.7}, {"member": "ZrBr2", "ωB97M-V": 15.8}]}]}